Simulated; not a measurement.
{"property": "binding energies and charge levels of a defect pair", "host": "monoclinic HfO₂", "formula": "HfO2", "space_group": "P2_1/c", "defect": "Nb on a site of Hf next to an interstitial F", "symbol": "Nb_Hf–F_i", "method": "The defects' values and the gaps are calculated by DFT, and not measured. The main ones are the hybrid HSE06's, with PBE0's and r²SCAN's beside them where those were obtained. The program is the DFT code, a plane-wave PAW code, at 420 eV, with one mean-value k-point in each supercell. In every functional the cell is held at r²SCAN's lattice, and the host's sites and the distances between them are r²SCAN's. At each charge r²SCAN relaxed many starts in the small cell (sites, bonds made or broken, spins and random moves), and the best of those in the main cell. HSE06 then relaxed the best few at the charges that might be stable, with further starts where a carrier might settle on one atom. PBE0, whose gap is wider, relaxed HSE06's lowest states again. Charged cells have Kumagai and Oba's correction (Phys. Rev. B 89, 195205), by our own code, with the static permittivity. Band edges are the perfect crystal's in the same functional, a hybrid's from a coarse mesh plus r²SCAN's change to a fine one, and they aren't shifted to the measured gap. As a check of the size, r²SCAN's lowest structures were relaxed again in the large cell. There is no spin–orbit coupling, dispersion term or vibrational energy. Each run's spin is collinear and fixed. Open shells with no net spin were tried only on dangling bonds in a covalent crystal, or where some moments had turned over by themselves. Holes on separate anions were mostly tried only with parallel spins, so their net spin is undecided.", "known_error": "Against 60 measured levels of pairs, most of them in Si and none a deep one in an oxide, this method's HSE06 missed by 0.09 eV on average and by at most 0.42, so close levels or spins may be in the wrong order, and 14 of the 60 came out metastable or at or beyond a band's edge. Against 18 measured binding energies HSE06 missed by 0.21 eV on average and by at most 0.74, nearly always binding too strongly. Other functionals' values weren't checked against measurements. Levels in wide-gap oxides and nitrides are probably less sure, since they move with the share of exact exchange. The large cell moved about 95% of r²SCAN's levels and bindings by 0.09 eV or less, though it tends to move a layered host's further. Searching 61 defects again, with three times the random moves, found a lower state in HSE06 for 5 of them, by 0.2 to 0.5 eV, and at 7 of 183 stable charges.", "definitions": "The two parts are nearest neighbours of their kinds of site, and an interstitial lies beside its partner or on an atom beside it. A binding energy is the separate parts' energy less the pair's, so it's positive where they attract. At a fixed charge the parts share it in the cheapest way that their counted states allow, which may leave a hole (h⁺) or an electron (e⁻) to the crystal. At a given Fermi level each has its own stable charge, and electrons come and go at that level. A neutral defect is the lowest of its neutral state and its charged ones with their carriers given to the crystal, at the band's edge or self-trapped. Each charge has the lowest sites, shape and spin that were found for it, so a level may join states on unlike sites. Levels are thermodynamic. Stable charges, structures and unlabelled values are HSE06's. A level at or just beyond an edge is of a localised state, and may lie inside the real gap, above all where HSE06's is too narrow. Another functional's values are for the same charges, from its own valence band, and may lie outside its own gap. They're left out where no such state was obtained in it, or its lowest isn't counted. A state isn't counted if a carrier has over 30% of its weight spread on the far half of the atoms, so shallow, hydrogen-like levels are missing, and such a donor or acceptor shows as charged across the gap. Nor is one in which the host breaks down at an extreme charge, by joining its anions with more holes than the parts bring or by further atoms leaving their sites, though most that have a milder charge's shape do count, as do most pairs with v_O at +2. Such states weren't searched in full. A state's energy is its cell's less the perfect cell's, with its electrons exchanged at the valence band's top and no reservoir for its atoms. Its nearest atoms are in Å from its middle. An atom's moment is the spin in its share of the cell, which can be a neighbour's dangling bond's. A small v is a vacancy.", "notes_with_values_in_HSE06_unless_they_name_another_method": ["Some of these results are doubtful; see the notes after them."], "band_gap_eV": {"HSE06": 5.69, "PBE0": 6.45, "r2SCAN": 4.59}, "binding_energies": {"at_fixed_charge": [{"reaction": "Nb_Hf(+1) + F_i(0) → Nb_Hf–F_i(+1)", "binding_eV": {"HSE06": 0.05, "PBE0": 0.05, "r2SCAN": 0.08, "r2SCAN_in_the_large_cell": 0.07}}, {"reaction": "Nb_Hf(+1) + F_i(-1) → Nb_Hf–F_i(0)", "binding_eV": {"HSE06": 0.31, "PBE0": 0.32, "r2SCAN": 0.3, "r2SCAN_in_the_large_cell": 0.3}}, {"reaction": "Nb_Hf(0) + F_i(-1) → Nb_Hf–F_i(-1)", "binding_eV": {"HSE06": 0.12, "PBE0": 0.12, "r2SCAN": 0.14, "r2SCAN_in_the_large_cell": 0.14}}, {"reaction": "Nb_Hf(-1) + F_i(-1) → Nb_Hf–F_i(-2)", "binding_eV": {"HSE06": -0.02, "PBE0": -0.02, "r2SCAN": -0.01, "r2SCAN_in_the_large_cell": -0.01}}], "by_fermi_level_in_HSE06": [{"fermi_level": "the host's own trapped hole's", "reaction": "Nb_Hf(+1) + F_i(+1) + e⁻ → Nb_Hf–F_i(+1)", "doubt": "Undecided, since in HSE06 it would move by +0.4 eV with the rearranged states that aren't counted.", "binding_eV": {"HSE06": -0.37}}, {"fermi_level": "mid-gap", "reaction": "Nb_Hf(+1) + F_i(-1) → Nb_Hf–F_i(0)", "binding_eV": {"HSE06": 0.31}}, {"fermi_level": "the conduction band's bottom", "reaction": "Nb_Hf(-1) + F_i(-1) → Nb_Hf–F_i(-2)", "binding_eV": {"HSE06": -0.02}}], "between_neutral_defects_in_HSE06": {"binding_eV": {"HSE06": 2.79}, "with_their_carriers_in_the_crystal": []}}, "stable_charges_in_HSE06": [1, 0, -1, -2], "charge_transition_levels": [{"transition": "(+1/0)", "above_valence_band_eV": {"HSE06": 1.01, "PBE0": 1.4, "r2SCAN": 0.39, "r2SCAN_in_the_large_cell": 0.39}, "below_conduction_band_in_HSE06_eV": 4.68}, {"transition": "(0/-1)", "above_valence_band_eV": {"HSE06": 3.95, "PBE0": 4.33, "r2SCAN": 3.31, "r2SCAN_in_the_large_cell": 3.31}, "below_conduction_band_in_HSE06_eV": 1.74}, {"transition": "(-1/-2)", "above_valence_band_eV": {"HSE06": 4.66, "PBE0": 5.05, "r2SCAN": 3.92, "r2SCAN_in_the_large_cell": 3.92}, "below_conduction_band_in_HSE06_eV": 1.03}], "parts_alone": {"Nb_Hf": {"stable_charges_in_HSE06": [1, 0, -1], "charge_transition_levels": [{"transition": "(+1/0)", "above_valence_band_eV": {"HSE06": 3.75, "PBE0": 4.13, "r2SCAN": 3.15, "r2SCAN_in_the_large_cell": 3.15}, "below_conduction_band_in_HSE06_eV": 1.94}, {"transition": "(0/-1)", "above_valence_band_eV": {"HSE06": 4.51, "PBE0": 4.9, "r2SCAN": 3.76, "r2SCAN_in_the_large_cell": 3.76}, "below_conduction_band_in_HSE06_eV": 1.17}]}, "F_i": {"stable_charges_in_HSE06": [1, 0, -1], "charge_transition_levels": [{"transition": "(+1/0)", "above_valence_band_eV": {"HSE06": 0.52, "PBE0": 0.9, "r2SCAN": -0.06, "r2SCAN_in_the_large_cell": -0.06}, "below_conduction_band_in_HSE06_eV": 5.17}, {"transition": "(0/-1)", "above_valence_band_eV": {"HSE06": 1.28, "PBE0": 1.66, "r2SCAN": 0.61, "r2SCAN_in_the_large_cell": 0.62}, "below_conduction_band_in_HSE06_eV": 4.41}]}}, "states": [{"method": "HSE06", "charge": 1, "stable_for_fermi_levels_eV": [0.0, 1.01], "net_spin_μB": 1, "structure": "One F lies between the sites, with 5 O at 2.10 to 2.54 Å and 3 Hf at 2.23 to 2.42 Å. One Nb lies on a 7-fold site of Hf, with 7 O at 1.90 to 2.27 Å. Those two atoms are 3.56 Å apart. Its largest moments, in μB, are 0.71 on O.", "energy_eV": {"HSE06": 10361.958}, "of_which_Kumagai_Oba_correction_eV": 0.068, "nearest_atoms": ["F -0.87 1.27 -0.89", "Nb 0.87 -1.27 0.89", "O -0.80 -0.38 0.78", "O -0.19 -2.77 1.51", "O 0.17 -1.87 -0.95", "O 1.52 0.19 2.18", "O -0.09 0.25 -2.54", "O 2.41 -2.30 -0.09", "O 2.00 -2.23 2.45", "Hf -1.56 -0.80 -1.29", "O 1.92 0.30 -0.38", "Hf -1.95 1.39 1.23", "Hf 1.31 1.81 -1.80", "O 0.26 3.46 -1.13", "O -3.13 0.30 -0.34", "O -2.68 2.88 -0.14", "O -0.24 2.45 1.51", "O -2.19 2.93 -2.77", "O -2.64 0.30 -2.96"], "next_state_found": {"method": "HSE06", "higher_by_eV": {"HSE06": 0.13}, "net_spin_μB": 1, "structure": "One Nb lies on a 7-fold site of Hf, with 7 O at 1.92 to 2.22 Å. One F lies between the sites, with 5 O at 2.09 to 2.58 Å and 3 Hf at 2.24 to 2.39 Å. Those two atoms are 3.13 Å apart. Its largest moments, in μB, are 0.71 on O."}}, {"method": "HSE06", "charge": 0, "stable_for_fermi_levels_eV": [1.01, 3.95], "net_spin_μB": 0, "structure": "One F lies between the sites, with 3 Hf at 2.14 to 2.47 Å and 6 O at 2.26 to 2.57 Å. One Nb lies on a 7-fold site of Hf, with 7 O at 1.88 to 2.26 Å. Those two atoms are 3.57 Å apart.", "energy_eV": {"HSE06": 10362.967}, "of_which_Kumagai_Oba_correction_eV": 0, "nearest_atoms": ["F -0.90 1.33 -0.77", "Nb 0.90 -1.33 0.77", "O -0.77 -0.46 0.68", "O -0.14 -2.85 1.39", "O 0.21 -1.94 -1.06", "O 1.55 0.14 2.06", "O 2.46 -2.37 -0.21", "Hf -1.91 1.36 1.11", "O 2.03 -2.29 2.33", "O -0.09 0.25 -2.58", "O 1.95 0.23 -0.48", "Hf -1.45 -0.77 -1.45", "O -2.69 2.86 -0.25", "O 0.30 3.41 -1.26", "O -3.10 0.25 -0.47", "Hf 1.25 1.70 -1.92", "O -0.22 2.44 1.45", "O -2.16 2.86 -2.87"], "next_state_found": {"method": "HSE06", "higher_by_eV": {"HSE06": 0.05}, "net_spin_μB": 0, "structure": "One Nb lies on a 7-fold site of Hf, with 7 O at 1.92 to 2.34 Å. One F lies between the sites, with 3 Hf at 2.14 to 2.40 Å and 6 O at 2.24 to 2.56 Å. Those two atoms are 3.40 Å apart."}}, {"method": "HSE06", "charge": -1, "stable_for_fermi_levels_eV": [3.95, 4.66], "net_spin_μB": 1, "structure": "One Nb lies on a 7-fold site of Hf, with 7 O at 2.02 to 2.34 Å and 1 F at 2.50 Å. One F lies between the sites, with 2 Hf at 2.15 to 2.25 Å, 6 O at 2.26 to 2.62 Å and 1 Nb at 2.50 Å. Those two atoms are 2.50 Å apart. Its largest moments, in μB, are 0.79 on Nb.", "energy_eV": {"HSE06": 10366.915}, "of_which_Kumagai_Oba_correction_eV": 0.094, "nearest_atoms": ["Nb 1.11 0.18 -0.55", "F -1.11 -0.18 0.55", "O 0.20 1.85 0.11", "O -0.15 -1.29 -1.17", "O 0.43 0.89 -2.39", "Hf -2.05 -0.21 2.47", "O 2.71 1.29 -1.48", "O 1.81 -1.29 0.89", "Hf -1.58 -2.31 -0.04", "O 2.37 -1.34 -1.74", "O -1.04 -1.98 2.03", "O 2.36 1.24 1.13", "O -2.84 1.32 1.14", "O -3.30 -1.28 0.90", "O -0.36 0.88 2.82", "O -2.30 1.32 -1.49", "Hf -3.88 0.22 -0.49", "O -2.74 -1.30 -1.69"], "next_state_found": {"method": "HSE06", "higher_by_eV": {"HSE06": 0.07}, "net_spin_μB": 1, "structure": "One F lies between the sites, with 3 Hf at 2.15 to 2.42 Å and 6 O at 2.26 to 2.58 Å. One Nb lies on a 7-fold site of Hf, with 7 O at 2.00 to 2.25 Å. Those two atoms are 3.45 Å apart. Its largest moments, in μB, are 0.76 on Nb."}}, {"method": "HSE06", "charge": -2, "stable_for_fermi_levels_eV": [4.66, 5.69], "net_spin_μB": 2, "structure": "One F lies between the sites, with 3 Hf at 2.19 to 2.40 Å and 7 O at 2.29 to 2.83 Å. One Nb lies on a 7-fold site of Hf, with 7 O at 2.07 to 2.32 Å. Those two atoms are 3.26 Å apart. Its largest moments, in μB, are 1.46 on Nb.", "energy_eV": {"HSE06": 10371.571}, "of_which_Kumagai_Oba_correction_eV": 0.365, "nearest_atoms": ["F 0.10 0.04 1.63", "Nb -0.10 -0.04 -1.63", "O 1.59 1.09 -1.27", "O 1.17 -1.42 -2.54", "O 0.98 -1.17 -0.11", "O -1.68 -1.09 -0.54", "Hf -0.89 0.00 3.58", "O -0.75 1.51 -3.06", "O -1.28 -1.07 -3.25", "Hf -0.43 -2.08 1.04", "O -1.18 1.59 -0.37", "O 0.12 -1.75 3.13", "Hf 2.22 0.36 0.56", "O -1.67 1.54 2.25", "O 1.32 2.10 1.24", "O -2.13 -1.04 2.03", "O 0.80 1.10 3.92"], "next_state_found": {"method": "HSE06", "higher_by_eV": {"HSE06": 0.12}, "net_spin_μB": 2, "structure": "One Nb lies on a 7-fold site of Hf, with 7 O at 2.12 to 2.29 Å. One F lies between the sites, with 3 Hf at 2.13 to 2.48 Å and 6 O at 2.25 to 2.60 Å. Those two atoms are 3.12 Å apart. Its largest moments, in μB, are 1.48 on Nb."}}, {"method": "HSE06", "charge": -3, "stable_for_fermi_levels_eV": null, "net_spin_μB": 1, "structure": "One F lies between the sites, with 3 Hf at 2.23 to 2.30 Å and 7 O at 2.33 to 2.86 Å. One Nb lies on a 7-fold site of Hf, with 7 O at 2.04 to 2.40 Å. Those two atoms are 3.14 Å apart. Of the host's other atoms, these have drawn together: Hf–O from 3.73 to 2.74 Å. Its largest moments, in μB, are 1.12 on Nb and -0.33 on Hf. With opposed moments it may be a broken-symmetry stand-in, in which case the true spin state and the gaps to other spins may differ.", "energy_eV": {"HSE06": 10377.662}, "of_which_Kumagai_Oba_correction_eV": 0.808}, {"method": "HSE06", "charge": -4, "stable_for_fermi_levels_eV": null, "net_spin_μB": 0, "structure": "One F lies between the sites, with 3 Hf at 2.24 to 2.28 Å and 7 O at 2.32 to 2.79 Å. One Nb lies 0.35 Å from a 7-fold site of Hf, with 7 O at 2.10 to 2.47 Å. Those two atoms are 3.44 Å apart. Of the host's other atoms, these have drawn together: Hf–O from 3.73 to 2.80 Å.", "energy_eV": {"HSE06": 10383.737}, "of_which_Kumagai_Oba_correction_eV": 1.338}], "search": {"charges_tried": [-6, -5, -4, -3, -2, -1, 0, 1, 2, 3], "r2SCAN_relaxations_in_the_small_cell": 622, "r2SCAN_relaxations_in_the_main_cell": 74, "HSE06_relaxations": 39}, "host_crystal": {"lattice": "relaxed in r²SCAN", "primitive_cell_Å": ["5.1140 0.0000 -0.0063", "0.0000 5.1815 0.0000", "-0.8642 0.0000 5.2243"], "atoms_Å": ["Hf 0.8923 0.2168 1.5230", "Hf 3.3574 4.9648 3.6950", "Hf 3.7896 2.8075 1.0828", "Hf 0.4602 2.3740 4.1351", "O -0.1845 3.8465 2.7241", "O 4.4343 1.3350 2.4938", "O 4.0022 1.2557 5.1060", "O 0.2476 3.9258 0.1120", "O 1.6318 0.8613 3.4243", "O 2.6180 4.3202 1.7937", "O 2.1859 3.4521 4.4058", "O 2.0639 1.7294 0.8121"], "static_permittivity_in_r2SCAN_xx_yy_zz": [19.8, 18.3, 15.0], "supercells": {"small": {"atoms": 96, "nearest_image_Å": 10.6}, "main": {"atoms": 144, "nearest_image_Å": 12.4, "matrix": [[-1, 2, -1], [1, 2, 1], [2, -1, -1]], "k_point": [0.23, -0.23, -0.208]}, "large": {"atoms": 288, "nearest_image_Å": 15.9}}}, "notes_on_the_results": {"notes_with_values_in_HSE06_unless_they_name_another_method": ["In r²SCAN, at some Fermi levels, the atoms of Nb_Hf–F_i are lower as another defect of charge +2, which isn't counted. There: One F lies 0.46 Å from a 3-fold site of O, with 2 Hf at 2.15 to 2.17 Å, 1 Nb at 2.41 Å and 6 O at 2.43 to 2.76 Å. One Nb lies on a 7-fold site of Hf, with 7 O at 1.91 to 2.23 Å and 1 F at 2.41 Å. One O lies 0.98 Å from a 3-fold site of O, with 1 O at 1.46 Å, 1 Nb at 2.02 Å and 2 Hf at 2.41 to 2.88 Å.", "Nb_Hf–F_i(+2) has a state in which atoms of the host have joined or left their sites to take the further holes, which isn't counted. It would lie under the less positive charges for a Fermi level below 0.86 eV.", "F_i(+1) is metastable: in r²SCAN the same atoms are 1.47 eV lower as another defect, which isn't counted and wasn't itself searched. There: One F lies on a 3-fold site of O, with 3 Hf at 2.15 to 2.26 Å and 5 O at 2.34 to 2.71 Å. One O lies 0.82 Å from a 3-fold site of O, with 1 O at 1.47 Å and 3 Hf at 2.15 to 2.41 Å. Those two atoms are 2.34 Å apart.", "F_i(+1) is metastable: in HSE06 the same atoms are 0.35 eV lower as another defect, which isn't counted and wasn't itself searched. There: One O lies between the sites, with 3 O at 2.05 to 2.28 Å, 3 Hf at 2.27 to 2.74 Å and 1 F at 2.35 Å. One F lies on a 3-fold site of O, with 3 Hf at 2.17 to 2.25 Å and 5 O at 2.35 to 2.66 Å. Those two atoms are 2.35 Å apart. Its largest moments, in μB, are 1.19 on O, 0.42 on O, 0.28 on O and 0.12 on O.", "F_i(0) has more of the host's atoms off their sites than at -1, so its further carriers may be held by the rearranged host as much as by the defect.", "In r²SCAN, at some Fermi levels, the atoms of F_i are lower as another defect of charge +2, which isn't counted. There: One O lies between the sites, with 1 O at 1.40 Å and 3 Hf at 2.16 to 2.76 Å. One F lies on a 3-fold site of O, with 3 Hf at 2.16 to 2.29 Å and 6 O at 2.48 to 2.76 Å. Those two atoms are 4.08 Å apart. Its largest moments, in μB, are 0.46 on O, 0.24 on O, 0.13 on O and 0.12 on O.", "In HSE06 the host traps a hole by itself, 0.10 eV from the band's edge, so a further one that a defect holds no more than 0.05 eV deeper isn't counted."]}, "run_times": ["search of many r²SCAN relaxations, four at a time, in the small cell, 14 runs (96 to 97 atoms): 1,772 to 8,058 s each on 16 vCPUs (AMD EPYC, Intel Xeon).", "r²SCAN relaxation, in the main cell, 75 runs: 79 to 606 s each on 8 vCPUs (AMD EPYC, Intel Xeon).", "HSE06 band edges, in the primitive cell (12 atoms): 17 s on 32 vCPUs (AMD EPYC).", "r²SCAN band edges, in the primitive cell, 2 runs (12 atoms): 8 to 42 s each on 32 vCPUs (AMD EPYC).", "HSE06 relaxation, in the main cell, 40 runs: 7 to 32 s each on one H100.", "r²SCAN relaxation, in the large cell: 94 s on 32 vCPUs (AMD EPYC).", "r²SCAN relaxation, in the large cell, 5 runs: 7 to 13 s each on one H100.", "PBE0 relaxation, in the main cell, 6 runs: 6 to 19 s each on one H100.", "PBE0 band edges, in the primitive cell (12 atoms): 15 s on 32 vCPUs (AMD EPYC)."]}